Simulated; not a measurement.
{"step": "PO* → O* + P*", "face": "NiSi₂(111)", "about": "Part of a survey of atoms and small clusters of C, B, Si and P, some with N or O, which a precursor or co-reactant might leave in the thermal atomic layer deposition of NiSi2 on itself. The slab was cut from the crystal at rev-vdW-DF2's lattice (a = 5.437 Å), and is 10.9 Å thick, with its lowest 50% of atoms held and Si outermost. In rev-vdW-DF2 it had the lowest surface energy of 18 endings of 9 low-index faces that aren't polar, each in its smallest cell, at chemical potentials midway between those of the film's equilibria with its two neighbouring solids. In rev-vdW-DF2's tests of this slab with Cl, CO and an adatom, a finer k-mesh than the energies' moved an energy of adsorption by up to 0.02 eV (2.5%), a wider cell (where the site was the same) by 0.009 eV (1.1%), and more held layers by 0.01 eV (1.2%), where the percentages are of those energies' mean size.", "method": "Plane-wave PAW DFT in our DFT code. rev-vdW-DF2 made the structures and vibrations, from starts that learned potentials proposed, and r²SCAN+rVV10, optB88-vdW and RPBE are single points on those structures. optB88-vdW is close kin to rev-vdW-DF2, so their agreement shows little, and RPBE has no dispersion, so it binds large fragments too weakly. A star marks what is adsorbed. Each fragment is alone in its cell on a clean face, where a film that grows is crowded and rough. Energies are electronic, with no zero-point energy unless they say so. The slab is Ni36Si72, with its lowest 54 atoms held, in a cell of 1.15 nm² by 25 Å, with a dipole correction. Its k-mesh is 2×2 shifted for structures and 3×3 shifted for energies, which are extrapolated from a Gaussian smearing of 0.2 eV. Each energy had a search for lower electronic states. rev-vdW-DF2's also tested for a magnet, and the other methods have spin only where it found one. Wavenumbers are with the slab held still, so by the reduced mass the stretch of a bond to one of its atoms is too low, by up to about half where that atom is much the lighter. Reactants and products are each at their lowest found, and apart, from runs that aren't among those timed here. Atoms count as bonded within 1.22 times the sum of their covalent radii plus 0.1 Å, and hollows of different stacking aren't told apart.", "search": "The learned potential PET-MAD began 18 scans and 40 guesses with the bonds half made, and refined the lowest, which it also tried at 24 other places. Another learned potential climbed from 32 copies of the lowest tops. DFT tried 1 of the lowest paths, and a lower one may exist. Moves between sites and conformers are taken to be faster than the step. One calculator jumped between all these structures, which is the likely cause of any warning on its trajectory's energy.", "known_errors": ["Against 15 barriers of small molecules on Ru, Rh, Ir and NiAl, derived from measurements (three are those of functionals that match molecular beams, one of them RPBE), the mean absolute error was 0.41 eV (46% of the mean size) in rev-vdW-DF2, 0.50 (55%) in r²SCAN+rVV10, 0.35 (39%) in optB88-vdW and 0.16 (18%) in RPBE. On average rev-vdW-DF2 put the 7 from the gas 0.56 eV (77%) too low, the 5 splittings on the surface 0.29 eV (31%) too low and the 3 recombinations 0.28 eV (22%) too high. In rev-vdW-DF2, 29 differences between them of over 0.2 eV (0.87 on average) were 58% off, and 86% had the right sign. So rev-vdW-DF2 missed our pass mark (0.2 eV and 25%, with differences under 50% off and 85% right in sign). RPBE met it. Trends between faces are barely tested. No measured case had a halogen, a precursor or a large ligand, or was on Mo or a silicide.", "No measured case had B, Si, P, a bare cluster or a C–C scission, and the error in an energy of formation grows with each atom.", "A random 162 steps were searched again on PET-MAD alone, about three times as hard and from another seed. In rev-vdW-DF2 its top was over 0.1 eV lower (about 14% of a typical barrier) in 24, and that much higher in 11. Only 10 of the lower ones were converged saddles that lead to the products, and those were at most 0.5 eV lower.", "As a test of the program alone, VASP made r²SCAN+rVV10 single points on the same structures for 1099 steps of smaller fragments without spin. Its barriers differed from our DFT code's by a mean 0.004 eV (0.6% of their mean size), and by at most 0.03."], "outcome": "The top is a saddle that was converged on DFT's forces, with a negative curvature along its mode. DFT relaxations from its two sides gave the structures before and after it. Those could stop at 0.05 eV/Å, so either may be a shelf and no true minimum.", "top_above_the_reactants_eV": {"rev-vdW-DF2": 0.79, "r²SCAN+rVV10": 0.92, "optB88-vdW": 0.73, "RPBE": 0.72, "range": "0.20 eV, 25% of their mean size (0.19 eV without RPBE)"}, "reaction_energy_eV": {"rev-vdW-DF2": 0.17, "r²SCAN+rVV10": 0.29, "optB88-vdW": 0.08, "RPBE": 0.01, "range": "0.28 eV, 204% of their mean size (0.21 eV without RPBE)", "signs": "too near zero to tell"}, "rates": {"about": "By transition-state theory, at kT/h over the highest in free energy of the top and the two sides, with no tunnelling, diffusion or count of equivalent paths. Where two fragments meet, a constant is per site, and is to be multiplied by both coverages. The adsorbate's atoms vibrate harmonically on a rigid slab, with imaginary modes and those under 50 cm⁻¹ raised to that, which understates the entropy of what is loosely bound.", "°C": [200, 300, 400], "forward": {"rev-vdW-DF2_zero_point_change_to_the_top_eV": -0.03, "rev-vdW-DF2_prefactor_over_the_top_at_300_°C_per_s": "1.4e+13", "log10_rate_constant_per_s": {"rev-vdW-DF2": [5.0, 6.5, 7.5], "r²SCAN+rVV10": [3.6, 5.3, 6.5], "optB88-vdW": [5.6, 7.0, 7.9], "RPBE": [5.7, 7.1, 8.0], "range": [2.1, 1.8, 1.5], "range_without_RPBE": [2.0, 1.7, 1.4]}}, "backward": {"rev-vdW-DF2_zero_point_change_to_the_top_eV": -0.01, "rev-vdW-DF2_prefactor_over_the_top_at_300_°C_per_s": "2.8e+12", "log10_rate_constant_per_s": {"rev-vdW-DF2": [5.9, 7.1, 7.9], "r²SCAN+rVV10": [5.8, 6.9, 7.8], "optB88-vdW": [5.6, 6.8, 7.7], "RPBE": [4.9, 6.3, 7.2], "range": [1.0, 0.8, 0.7], "range_without_RPBE": [0.3, 0.3, 0.2]}}}, "in_rev-vdW-DF2": {"apart": {"PO*": "O to 1 Si; P to 1 Ni and 3 Si", "O*": "O to 1 Si", "P*": "P to 1 Ni and 3 Si"}, "along_the_path": {"before": {"eV_against_the_top_on_the_structures_mesh": -0.85, "parting_O1–P2_Å": 1.69, "bonded": "O to 1 Si; P to 1 Ni and 3 Si"}, "top": {"eV_against_the_top_on_the_structures_mesh": 0.0, "parting_O1–P2_Å": 2.53, "bonded": "O to 1 Si; P to 1 Ni and 2 Si"}, "after": {"eV_against_the_top_on_the_structures_mesh": -0.08, "parting_O1–P2_Å": 3.15, "bonded": "O to 1 Si; P to 1 Ni and 2 Si"}}, "at_the_top": {"bonds_to_the_slab_Å": {"O1–Si(s)": [1.58], "P2–Ni(s)": [2.33], "P2–Si(s)": [2.35, 2.36]}, "bader_charge_e": -1.65, "bader_charges_e": {"O1": -1.33, "P2": -0.32}, "work_function_eV": {"clean": 4.74, "with_it": 5.33}, "d_band_centre_of_the_bonded_atoms_when_clean_eV": -2.67, "largest_move_of_a_slab_atom_Å": 0.2, "wavenumbers_cm-1": "164i 102 143 206 303 791", "structure_Å": "O1 0.00 0.00 1.67; P2 2.19 1.25 1.44; Si(s) -0.07 -0.05 0.09; Ni(s) 1.83 1.04 -0.85; Si(s) 3.79 0.09 0.15; Si(s) 1.98 3.21 0.16"}}, "run_times": ["a search for a fragment's poses with the learned potential PET-MAD (110 atoms): 163 s on 16 vCPUs (AMD EPYC).", "a search for a step's saddles with the learned potential PET-MAD (110 atoms): 1,416 s on 16 vCPUs (Intel Xeon).", "rev-vdW-DF2 search for a saddle and its ends in our DFT code, with the learned potential PET-MAD choosing the steps (110 atoms): 603 s on 16 vCPUs (Intel Xeon).", "rev-vdW-DF2 relaxation of a slab in our DFT code (108 atoms): 33 s on 16 vCPUs (AMD EPYC).", "rev-vdW-DF2 single point on a slab in our DFT code, with a search for lower electronic states, 3 runs (108 to 110 atoms): 17 to 328 s each on 16 vCPUs (AMD EPYC).", "r²SCAN+rVV10 single point on a slab in our DFT code, with a search for lower electronic states, 2 runs (108 to 110 atoms): 141 to 486 s each on 16 vCPUs (AMD EPYC, Intel Xeon).", "optB88-vdW single point on a slab in our DFT code, with a search for lower electronic states, 2 runs (108 to 110 atoms): 29 to 55 s each on 16 vCPUs (AMD EPYC).", "RPBE single point on a slab in our DFT code, with a search for lower electronic states, 2 runs (108 to 110 atoms): 36 to 50 s each on 16 vCPUs (AMD EPYC).", "searches for saddles and their ends with a learned potential, and not DFT (110 atoms): 11 s on one shared H100.", "rev-vdW-DF2 force constants of an adsorbate by finite differences in our DFT code (110 atoms): 221 s on 16 vCPUs (AMD EPYC)."]}